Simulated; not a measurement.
{"formula": "Rb8I3Br4", "space_group": "C2/m", "property": "band gap", "method": {"name": "HSE06, without phonons or spin–orbit coupling, but for the values that name the coupling", "program": "dft", "known_error": "We have no test on such magnets, and in our tests on 44 magnetic insulators of 3d metals HSE06 missed the measured gap by 0.7 eV on average."}, "notes": ["Whether the gap is direct is judged in the zone of the magnetic cell, which is twice as large as the crystal's primitive cell and folds its bands.", "That is with the moments along c, and is only an estimate, since a magnet's band edges may be other states in the two methods.", "The remaining notes are on the crystal's structure and ground state.", "r²SCAN+rVV10 can choose the wrong magnetic order, or give one to a crystal that really has none."], "structure": {"cell": {"a": 14.146, "b": 14.156, "c": 10.006, "beta": 134.94}, "sites": [["Rb", "4g", 0, 0.2561, 0], ["Rb", "4h", 0, 0.2528, 0.5], ["Rb", "4i", 0.2579, 0, 0.5115], ["Rb", "4i", 0.2601, 0, 0.0075], ["I", "2a", 0, 0, 0], ["I", "4e", 0.25, 0.25, 0], ["Br", "2b", 0, 0.5, 0], ["Br", "2d", 0, 0.5, 0.5], ["Br", "4f", 0.25, 0.25, 0.5]], "relaxed_in": "r²SCAN+rVV10", "starting_structure": "a calculated one from the Alexandria database"}, "values": {"band_gap_eV": 0.49, "gap_type": "indirect", "least_direct_gap_eV": 0.74, "band_gap_with_spin_orbit_eV": 0.49}, "ground_state": {"method": "r²SCAN+rVV10", "program": "dft", "energy_above_hull_meV_per_atom": 36, "band_gap_eV": 0.41, "band_gap_with_spin_orbit_eV": 0.41, "magnetic_order": "antiferromagnetic"}, "notes_on_the_results": {"notes": ["Spin–orbit coupling doesn't change the gap in r²SCAN+rVV10 on this structure, and so is taken not to change HSE06's.", "The remaining notes are on the crystal's structure and ground state.", "Each spin is spread over several atoms or lies between them. The spin density's absolute value adds up to 0.92 μB per formula unit, and the moments within atomic spheres, without their signs, to 0.09. The state that counts as parallel spins has a net moment of 0.99 μB per formula unit."]}, "run_times": {"this_property": ["HSE06 single point with band energies (30 atoms, 4 k-points, bands at 4 k-points, spin-polarised): 82 s on 32 vCPUs (Intel Xeon)."]}}